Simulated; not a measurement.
{"formula": "Pt6ZnBi", "space_group": "P4/mmm", "property": "electric field gradients and quadrupole couplings", "method": {"name": "r²SCAN", "program": "dft", "known_error": "These runs use's own PAW data, which differ from the ground state's."}, "notes": ["Spin–orbit coupling is left out, which can move the gradients at and beside Pt and Bi. In our tests it moved some heavy elements' by next to nothing, and Bi's in Bi₂Se₃ by over half."], "structure": {"cell": {"a": 4.007, "c": 8.044}, "sites": [["Pt", "1a", 0, 0, 0], ["Pt", "1b", 0, 0, 0.5], ["Pt", "4i", 0, 0.5, 0.2314], ["Zn", "1c", 0.5, 0.5, 0], ["Bi", "1d", 0.5, 0.5, 0.5]], "relaxed_in": "r²SCAN", "starting_structure": "a calculated one from the Alexandria database"}, "values": {"sites": {"Pt1": {"Vzz_1e21_V_per_m2": -4.58, "asymmetry": 0.0}, "Pt2": {"Vzz_1e21_V_per_m2": -23.7, "asymmetry": 0.0}, "Pt3": {"Vzz_1e21_V_per_m2": -12.1, "asymmetry": 0.17}, "Zn": {"Vzz_1e21_V_per_m2": -0.27, "asymmetry": 0.0, "isotope": "67Zn", "quadrupole_coupling_size_MHz": 0.793, "highest_NQR_line_MHz": 0.238}, "Bi": {"Vzz_1e21_V_per_m2": 10.9, "asymmetry": 0.0, "Vzz_axis": "along c", "isotope": "209Bi", "quadrupole_coupling_size_MHz": 112, "highest_NQR_line_MHz": 18.6}}}, "ground_state": {"method": "r²SCAN", "program": "dft", "energy_above_hull_meV_per_atom": 45, "magnetic_order": "none"}, "notes_on_the_results": {"notes": ["The gradients are for atoms at rest. Vzz is the tensor's principal value of largest size. A coupling is the size of eQVzz/h, for the isotope's tabulated quadrupole moment Q (Stone, IAEA, INDC(NDS)-0833, 2021, and for Bi arXiv:2503.19488). A site's number counts its element's sites in the structure's order.", "By Löwdin's projections in the DFT code, Bi's p orbital along the axis of Vzz holds 0.98 electrons, and the two across it 0.99 each on average. These counts move charge from anions to cations, so they compare only between sites with like neighbours, and to about 0.03 electron. In our tests an imbalance of under 0.2 electron followed the gradient poorly.", "The gradient at Pt1, Pt2 and Pt3 is what is left of large parts that cancel.", "At Pt1, Pt2, Pt3 and Zn, a coarser mesh of k-points may change the gradient by up to a quarter, or by 0.04 × 10²¹ V/m² where it is small.", "We haven't compared a gradient at Pt1, Pt2 and Pt3 with measurement, so the known error doesn't cover it."]}, "run_times": {"this_property": ["r²SCAN single point with electric field gradients (8 atoms, 3,072 k-points): 65 s on 4 vCPUs (Intel Xeon).", "r²SCAN single point with electric field gradients on a coarser k-mesh as a check (8 atoms, 1,440 k-points): 65 s on 4 vCPUs (Intel Xeon).", "r²SCAN single point (8 atoms, 648 k-points): 20 s on 4 vCPUs (AMD EPYC).", "Together these used 10 vCPU-minutes."]}}